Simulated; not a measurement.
{"formula": "FeRh3Ir", "space_group": "P2_1/m", "property": "electric field gradients and quadrupole couplings", "method": {"name": "r²SCAN", "program": "dft", "known_error": "These runs use the DFT code's usual PAW data, as the ground state did."}, "notes": ["The gradients are for atoms at rest. Vzz is the tensor's principal value of largest size. A coupling is the size of eQVzz/h, for the isotope's tabulated quadrupole moment Q (Stone, IAEA, INDC(NDS)-0833, 2021). A site's number counts its element's sites in the structure's order.", "Spin–orbit coupling is left out, which can move the gradients at and beside Ir. In our tests it moved some heavy elements' by next to nothing, and Bi's in Bi₂Se₃ by over half.", "The gradients are those of the magnetic state, whose order, uneven filling of the orbitals or slight distortion can give a site a gradient or an asymmetry that the structure's symmetry forbids. Where it makes a site's atoms differ, the largest is given. An NQR line leaves out the hyperfine field of that order, which would split it.", "The remaining notes are on the crystal's structure and ground state.", "r²SCAN puts the magnetic metals Cr, Fe and Co too low in energy beside many of their compounds, so one that has been made can seem unstable, most of all where that element is among its competing phases.", "r²SCAN can give a metal moments that are too large, or that the real one lacks, and can choose the wrong order."], "caution": "Some of these results are doubtful; see the notes after them.", "structure": {"cell": {"a": 5.967, "b": 3.809, "c": 5.983, "beta": 89.95}, "sites": [["Fe", "2e", 0.2485, 0.25, 0.2505], ["Rh", "2e", 0.0482, 0.25, 0.6483], ["Rh", "2e", 0.4533, 0.25, 0.8533], ["Rh", "2e", 0.6458, 0.25, 0.4466], ["Ir", "2e", 0.8535, 0.25, 0.0512]], "relaxed_in": "r²SCAN", "starting_structure": "a calculated one from the Alexandria database"}, "values": {"sites": {"Fe": {"Vzz_1e21_V_per_m2": 0.87, "asymmetry": 0.41}, "Rh1": {"Vzz_1e21_V_per_m2": 1.6, "asymmetry": 0.83}, "Rh2": {"Vzz_1e21_V_per_m2": 1.99, "asymmetry": 0.25}, "Rh3": {"Vzz_1e21_V_per_m2": 1.01, "asymmetry": 0.62}, "Ir": {"Vzz_1e21_V_per_m2": 3.74, "asymmetry": 0.52, "Vzz_axis": "at 48° to its shortest bond (to Fe)", "isotope": "191Ir", "quadrupole_coupling_size_MHz": 73.8, "highest_NQR_line_MHz": 38.5}}}, "ground_state": {"method": "r²SCAN", "program": "dft", "energy_above_hull_meV_per_atom": 32, "magnetic_order": "antiferromagnetic"}, "notes_on_the_results": {"notes": ["By Löwdin's projections in the DFT code, Ir's d orbitals hold 7.90 electrons, and dxy + dx²−y² − (dxz + dyz)/2 − dz² is −0.03, with z along the axis of Vzz. These counts move charge from anions to cations, so they compare only between sites with like neighbours, and to about 0.03 electron. A positive imbalance makes Vzz more positive, but uneven p orbitals, which aren't counted, often outweigh it.", "The gradient at Ir is less sure than the known error says.", "At Fe, Rh1, Rh2 and Rh3, a coarser mesh of k-points may change the gradient by up to a quarter, or by 0.04 × 10²¹ V/m² where it is small.", "Where the asymmetry is near 1, Vzz's sign and axis say little."]}, "run_times": {"this_property": ["r²SCAN single point with electric field gradients (20 atoms, 720 k-points, spin-polarised): 2.0 min on 16 vCPUs (Intel Xeon).", "r²SCAN single point with electric field gradients on a coarser k-mesh as a check (20 atoms, 330 k-points, spin-polarised): 2.2 min on 16 vCPUs (Intel Xeon).", "r²SCAN single point (20 atoms, 330 k-points, spin-polarised): 87 s on 16 vCPUs (AMD EPYC).", "Together these used 91 vCPU-minutes."]}}